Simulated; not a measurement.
{"formula": "Tl6SI4", "space_group": "P4/mnc", "property": "the band gap in LAK, TASK, mTASK or HLE17, semilocal stand-ins for a hybrid", "method": {"name": "a meta-GGA made for gaps, starting from the crystal as relaxed in r²SCAN+rVV10", "program": "VASP 6.6.1", "settings": {"functional": "TASK"}, "run_in": "TASK", "in_general": "Each meta-GGA is self-consistent on the ground state's structure and magnetic order, without spin–orbit coupling. Against measured gaps, our mean signed errors for s–p semiconductors and for insulators over 4.5 eV were: TASK +0.1 and −0.5 eV, mTASK +0.4 and +0.5, LAK −0.2 and −2.4, HLE17 −0.3 and −1.7, and r²SCAN −0.6 and −2.5. All were low for oxides with empty d shells, and TASK averaged −0.7 in oxides and fluorides. VASP gives the levels, and our own scripts find the band edges. Any check in GPAW calls Libxc through a wrapper of our own for LAK and HLE17, and makes some of its PAW files afresh.", "caveats": ["With Tl, Pb or Bi, TASK's gaps lay 0.9 eV over the measured ones on average in our 15 tests, partly for want of spin–orbit coupling."]}, "notes": ["With Tl, Pb or Bi, TASK's gaps lay 0.9 eV over the measured ones on average in our 15 tests, partly for want of spin–orbit coupling."], "structure": {"cell": {"a": 9.123, "c": 9.635}, "sites": [["Tl", "4e", 0, 0, 0.2999], ["Tl", "8h", 0.1086, 0.3106, 0], ["S", "2a", 0, 0, 0], ["I", "8g", 0.1623, 0.6623, 0.25]], "relaxed_in": "r²SCAN+rVV10", "starting_structure": "a measured one from the Crystallography Open Database"}, "values": {"band_gap_in_TASK_in_eV": 2.97, "excess_of_the_least_direct_gap_over_the_band_gap_in_TASK_in_eV": 0}, "notes_on_the_results": {"notes": ["Band gap in TASK, by VASP, on the structure that r²SCAN+rVV10 gave: 2.97 eV, direct, at Γ.", "Band gap in r²SCAN+rVV10 itself, by our DFT code in the ground state: 1.75 eV, direct, at Γ."]}, "run_times": {"this_calculation": ["VASP, TASK ground state and band-edge search (22 atoms, 3×3×3 k-mesh): 20 min on 16 vCPUs (AMD EPYC)."]}}